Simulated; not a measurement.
{"formula": "SnO", "space_group": "Cmce", "property": "point defect", "of": {"defect": "Sn vacancy"}, "method": {"name": "r²SCAN+rVV10 supercell at one k-point, searched from several starting structures in PBEsol, corrected for its size, and set against HSE06's band edges", "program": "VASP 6.6.1, with our DFT code for the band edges and the permittivity, and pydefect 0.10.1 for the correction", "known_error": "This sort of defect wasn't checked systematically, but donors' levels deeper than 0.1 eV were 0.4 eV from measured ones on average, and anion vacancies' 0.6 eV; formation energies were 0.5 eV off for Schottky and Frenkel pairs, nearly all in halides, and a like calculation of neutral oxygen vacancies was 0.8 eV off."}, "notes": ["The remaining notes are on the crystal's structure and ground state.", "The gap in r²SCAN+rVV10 is typically 20 to 30% too narrow, by our tests."], "caution": "Some of these results are doubtful; see the notes after them.", "structure": {"cell": {"a": 4.509, "b": 5.162, "c": 12.143}, "sites": [["Sn", "8f", 0, 0.1799, 0.1142], ["O", "8f", 0, 0.221, 0.9392]], "relaxed_in": "r²SCAN+rVV10", "starting_structure": "a calculated one from the Materials Project"}, "values": {"stable_charges": null, "transition_levels": null, "formation_energy_with_fermi_level_at_valence_band_top_eV": null, "formation_energy_with_fermi_level_in_mid_gap_eV": null}, "ground_state": {"method": "r²SCAN+rVV10", "program": "our DFT code", "energy_above_hull_meV_per_atom": 191, "magnetic_order": "none"}, "notes_on_the_results": {"notes": ["By its imaginary polar vibration the perfect crystal would distort at 0 K, and these numbers are for the undistorted form.", "Charges from +2 to −2 were calculated, in a supercell of 64 atoms whose images lie 10.3 Å apart. There, at one mean-value k-point, away from Γ, VASP relaxed 29 defect structures with PBEsol, and then, with r²SCAN+rVV10, the best at each charge that the defect held. A relaxation stops, often at its first step in the second functional, once it is predicted to gain under 4 meV more in the first or 8 meV in the second, and that gain is counted. One that runs out of steps may have up to 50 meV left. The size correction (after Kumagai and Oba) uses a static permittivity taken as 11 to over 200 by axis. In our DFT code's perturbation theory with r²SCAN a polar vibration is imaginary, at 56i cm⁻¹, so the crystal has no static permittivity of its own, and that vibration is taken as real and very soft. Of two sites it is on the one that is lowest at a charge of −2, by 0.00 eV in PBEsol. Its other charges were started only there, and on another site its levels may differ.", "The band edges are HSE06's, by our DFT code, 2.1 eV apart. Aligned by the mean electrostatic potential, HSE06's valence-band top lies 0.34 eV below r²SCAN+rVV10's, and its conduction-band bottom 0.13 eV above r²SCAN+rVV10's, whose gap is 1.63 eV with the supercell's settings. These values leave out spin–orbit coupling, which hardly changes the ground state's gap. Unless it is said below, a deep level stays put while those edges move, so its depth changes by that edge's shift.", "The defect's levels aren't settled, since at a charge of +2, +1, 0 and −1 the whole cell rearranged. Started from the same rearrangement, the perfect supercell falls by 2.13 eV in PBEsol, so at the search's rough settings the crystal itself isn't stable.", "The study goes on without counting those runs of the defect, so none of the numbers below is settled. That leaves no calculated state at a charge of +2, +1, 0 and −1, though one there may be stable. It may lie far lower, so any formation energy below may be far too high, and any charge beyond those that were calculated is a guess. As the Fermi level rises through the gap, the defect's charge goes from 0 to −1, then −2. (0/−1) isn't settled: at a charge of 0, a state that holds its hole may be missing. (−1/−2) isn't settled: at a charge of −1, a state that holds its hole may be missing. It isn't known whether the defect can turn positive.", "At a charge of −2, its 4 nearest O (at first 2.14 to 2.40 Å away) move by 0.2 to 0.4 Å outwards.", "Formation energy, not settled: 1.04 eV with the Fermi level in mid-gap (3.10 eV or less at the valence-band top and −1.06 eV at the conduction-band bottom), under the conditions of growth that favour the defect most, with a chemical potential, counted from the element at 0 K, of 0.00 eV for Sn, in equilibrium with elemental Sn. Where the energy is below zero, the defect would form until it had moved the Fermi level. These energies put the crystal 191 meV per atom above its competing phases of other formulas, so it is taken as level with them, which narrows the chemical potentials' range or fixes them.", "At a charge of +2, +1 and 0 at least one starting structure didn't settle, or rearranged the whole cell, and is left out. At a charge of 0 or above, the vacancy's holes can bond the anions around it in many ways. So further starting structures brought those anions together, or moved one towards the empty site. The most promising new structures, if any, were also relaxed in r²SCAN+rVV10, and count where it finds them clearly lower. A still lower one isn't ruled out. Not every starting structure settled in the search for a distortion that traps a hole at a charge of −2, so a lower state at a charge of −1 may have been missed.", "These further numbers aren't settled. States at a charge of +2, +1, 0 and −1 aren't counted, since the whole cell rearranged. If they are counted, then by r²SCAN+rVV10's own states, at +2, +1, 0, −1 and −2, (+2/0) lies 0.65 eV above the valence-band top, the metastable (−1/−2) lies 0.45 eV below the conduction-band bottom, (0/−2) lies 0.39 eV below the conduction-band bottom, the metastable (0/−1) lies 0.33 eV below the conduction-band bottom, the uncounted state at a charge of +1 misses being stable by 1.71 eV and the uncounted state at a charge of −1 misses being stable by 0.06 eV. A rearranged cell's energy may include the 2.13 eV that the perfect supercell gains too. The formation energy in mid-gap is then −0.27 eV, under the conditions of growth that favour the defect most. At a charge of −1 the search for a trapped hole found one that is bound by 1.68 eV, but without the hole that structure relaxes in PBEsol to 0.61 eV below the counted one at −2.", "The remaining notes are on the crystal's structure and ground state.", "The crystal's relaxation began in space group Cmc2_1 with 8 atoms in the primitive cell, and ended within 0.03 Å of the higher symmetry of space group Cmce.", "Another structure of this formula, a measured one (COD 1100021) in space group P4/nmm, lies 152 meV per atom below the crystal."]}, "run_times": {"this_property": ["Our DFT code, r²SCAN single point, 2 runs (8 atoms): 7 s (256 k-points) and 11 s (72 k-points) on 4 vCPUs.", "Our DFT code, r²SCAN single point with band energies, 4 runs (8 atoms): from 5 s (72 k-points, bands at 17 k-points) to 28 s (72 k-points, bands at 53 k-points) on 4 vCPUs, summing to 61 s.", "Our DFT code, HSE06 single point with band energies (8 atoms, 98 k-points, bands at 5 k-points): 46 s on 16 vCPUs (Intel Xeon).", "Our DFT code, r²SCAN DFPT Γ-point phonons, permittivity and Born charges with their ground state (8 atoms, 128 k-points, further k-points of its own for the field's response): 2.2 min on 4 vCPUs (Intel Xeon 6975P-C).", "pydefect, finite-size charge corrections, 34 runs: 2 to 19 s each on 4 vCPUs, summing to 2.9 min.", "Its runs, timed or not, include those on the perfect crystal, and any on an element, but not those behind its hull of competing phases."]}}